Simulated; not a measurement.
{"title": "The residual resistivity of Ru (hcp) with Pt on sites of Ru, 12.0 for each 100 of all its sites", "composition, at.%": {"Ru": 88.0, "Pt": 12.0}, "the perfect crystal": "Ru (hcp), P6_3/mmc (194)", "series": ["The residual resistivity of Ru (hcp) with Pt on sites of Ru", "The residual resistivity of Ru (hcp) with defects, about 12 for each 100 of all the crystal's sites", "The residual resistivity of metals with Pt on sites of the host, about 12 for each 100 of all the crystal's sites"], "method": "The Kubo–Greenwood formula, summed by our own script on the levels and velocities of plane-wave PAW DFT in VASP 6.6.1, in r²SCAN, PBEsol and LDA, all on structures that PBEsol relaxed at 400 eV on 2×2×2 k-points. Each method has one self-consistent run on each cell, on 8 other inequivalent k-points, at 400 eV, with a Gaussian smearing of 0.1 eV and the PBE PAW datasets Ru and Pt. The runs have no spin, and no moments were tried. A periodic cell conducts perfectly by itself, so each one's conductivity, as a mean over directions, was summed with an added scattering rate η of 0.1 to 0.5 eV (a Lorentzian's half width), and fitted to 1/(ρ + aη) + cη. The result is the cells' mean ρ, and the extrapolation is our own. The atoms are at rest, so it leaves out phonons, as well as grain boundaries, surfaces, spin–orbit coupling and localisation beyond the cell.", "structures found by": "Three supercells of different shapes each had 192 Ru sites. In each, 23 random Ru atoms were replaced by Pt. Each cell was shaken and relaxed on the learned potential PET-MAD, and PBEsol then relaxed its atoms and its cell. The disorder is frozen in, and wasn't annealed. We didn't calculate whether the crystal would hold so much, or would hold it in this form, so a real film may instead have other defects, clusters or a second phase.", "our tests": "We compared about 680 of our results with about 3 defects for each 100 sites, in PBEsol, with the dilute limit by another method and program, which they needn't match exactly. In hosts with ample carriers, about 530 defects with no spin gave a median of 0.99 times that limit, with four fifths between 0.78 and 1.22 times, and all between 0.3 and 2.5. Another 70 weak scatterers, whose limit is under 5 µΩ·cm, gave 0.8 to 2.3 times, and 34 that were run with spin 0.2 to 1.9. In semimetals and other hosts with few carriers, 46 gave 0.1 to 3.3 times. That leaves out the cases that we call unresolved and ten whose guests lay in another place, and no larger amount was compared. The functionals share these errors, so their spread is no bound on them.", "lab check": "This method narrowly passed its lab check on crystals. r²SCAN (or PBEsol, for three with moments) was off by a factor of 1.32 on average, where our limit for passing is 1.35, against the measured residual resistivities of 21 crystals with 2 to 26% of vacancies or solutes. It gave 0.6 to 1.3 times the measured value, but 3.5 times for one nitride whose perfect crystal is unstable. It put in the right order all ten pairs that differ only in amount, and whose measured values differ by over 20%. None had interstitials or exchanged atoms, and none was of NiAl, TiN, Ru, Mo, Rh or Ir.", "results": {"r²SCAN": {"the residual resistivity, in µΩ·cm": 15.9, "the same from each cell alone, µΩ·cm": [18.3, 14.1, 15.1], "the same from η of 0.2 to 0.6 eV, µΩ·cm": 17.3, "the same for the perfect crystal, which should give zero, µΩ·cm": 0.3, "states at the Fermi level, per eV and atom": 0.75, "the perfect crystal's states there": 0.83}, "PBEsol": {"the residual resistivity, in µΩ·cm": 15.7, "the same from each cell alone, µΩ·cm": [17.9, 14.1, 15.0], "the same from η of 0.2 to 0.6 eV, µΩ·cm": 17.2, "the same for the perfect crystal, which should give zero, µΩ·cm": 0.3, "states at the Fermi level, per eV and atom": 0.78, "the perfect crystal's states there": 0.85}, "LDA": {"the residual resistivity, in µΩ·cm": 15.4, "the same from each cell alone, µΩ·cm": [17.9, 13.7, 14.6], "the same from η of 0.2 to 0.6 eV, µΩ·cm": 16.9, "the same for the perfect crystal, which should give zero, µΩ·cm": 0.3, "states at the Fermi level, per eV and atom": 0.78, "the perfect crystal's states there": 0.86}}, "the methods' range, as % of their mean": 3, "the resistivity over the number of defects for each 100 of all the sites, µΩ·cm": {"r²SCAN": 1.3, "PBEsol": 1.3, "LDA": 1.3}, "each element's rough share of the states at the Fermi level within the atoms' spheres, in r²SCAN, %": {"Ru": 91, "Pt": 9}, "the relaxed cells, in PBEsol": {"density, g/cm³": 13.9, "the perfect crystal's density, g/cm³": 12.7, "swelling over the perfect crystal with as many sites, % by volume (unsure by 0.5 points or more)": 1.5, "the largest principal strain of any cell against the perfect crystal, at equal volumes, % (unsure by up to 2 points)": 0.3, "rms move of the atoms from their sites, Å": 0.03, "shortest and typical distance from an atom of the first element to the nearest of the second, Å": {"Pt–Pt": [2.66, 2.71], "Pt–Ru": [2.61, 2.64], "Ru–Ru": [2.55, 2.61]}}, "the first cell": {"vectors, Å": [[5.397, -9.345, -8.531], [10.792, -0.002, 8.532], [-5.394, -9.342, 8.531]], "atoms, Å": [["Ru", 1.36, -14.81, 1.06], ["Ru", 2.7, -15.55, 3.13], ["Ru", 1.37, -13.24, 3.22], ["Ru", 0.02, -12.46, 5.33], ["Ru", 1.34, -13.23, 7.47], ["Ru", -1.33, -10.12, 5.33], ["Ru", 0.0, -10.9, 7.46], ["Ru", -2.7, -7.79, 5.33], ["Ru", -1.35, -8.57, 7.45], ["Ru", 2.72, -17.12, 1.03], ["Ru", 4.08, -17.92, 3.15], ["Ru", 5.39, -15.56, 7.51], ["Ru", 2.71, -12.48, 1.05], ["Ru", 4.03, -13.24, 3.14], ["Ru", 2.66, -12.47, 5.34], ["Ru", 4.04, -13.24, 7.53], ["Ru", 1.34, -10.1, 1.1], ["Ru", 2.68, -10.92, 3.2], ["Ru", 1.33, -10.13, 5.33], ["Ru", 2.7, -10.89, 7.5], ["Ru", 1.33, -10.14, 9.58], ["Ru", 2.73, -10.9, 11.69], ["Ru", 0.0, -7.79, 1.07], ["Ru", 1.32, -8.56, 3.2], ["Ru", -0.01, -7.78, 5.32], ["Ru", 1.33, -8.58, 7.43], ["Ru", -0.02, -7.78, 9.57], ["Ru", 1.33, -8.57, 11.68], ["Ru", -1.36, -5.46, 5.32], ["Ru", 0.01, -6.23, 7.45], ["Ru", 4.05, -14.8, 1.05], ["Ru", 5.4, -15.58, 3.17], ["Ru", 2.71, -12.46, -3.21], ["Ru", 4.05, -13.24, -1.08], ["Ru", 6.75, -14.79, 5.34], ["Ru", 8.11, -15.55, 7.53], ["Ru", 5.39, -12.49, 1.06], ["Ru", 6.74, -13.24, 3.2], ["Ru", 6.76, -13.24, 7.52], ["Ru", 5.42, -12.45, 9.62], ["Ru", 6.74, -13.24, 11.74], ["Ru", 4.04, -10.12, -3.2], ["Ru", 5.4, -10.94, -1.11], ["Ru", 5.43, -10.92, 3.17], ["Ru", 5.42, -10.89, 7.53], ["Ru", 4.07, -10.14, 9.6], ["Ru", 5.41, -10.9, 11.73], ["Ru", 2.71, -7.78, -3.2], ["Ru", 4.02, -8.54, -1.1], ["Ru", 2.66, -7.76, 1.05], ["Ru", 2.67, -7.77, 5.36], ["Ru", 4.06, -8.58, 7.47], ["Ru", 4.08, -8.59, 11.73], ["Ru", 9.48, -17.92, 7.48], ["Ru", 1.34, -5.47, 1.08], ["Ru", 2.66, -6.21, 3.2], ["Ru", 1.34, -5.46, 5.32], ["Ru", 2.68, -6.2, 7.43], ["Ru", 6.72, -14.79, 1.06], ["Ru", 8.09, -15.55, 3.16], ["Ru", -0.02, -3.11, 1.09], ["Ru", 1.35, -3.9, 3.19], ["Ru", 5.39, -12.46, -3.22], ["Ru", 6.73, -13.25, -1.11], ["Ru", 9.44, -14.81, 9.62], ["Ru", -0.01, -15.56, 3.19], ["Ru", 8.11, -12.44, 5.34], ["Ru", 9.42, -13.26, 7.49], ["Ru", 8.08, -12.46, 9.61], ["Ru", -1.35, -13.25, 3.23], ["Ru", 6.75, -10.11, 1.1], ["Ru", 8.07, -10.88, 3.23], ["Ru", 6.78, -10.12, 5.35], ["Ru", 8.08, -10.89, 7.49], ["Ru", 6.76, -10.13, 9.62], ["Ru", 8.1, -10.9, 11.74], ["Ru", 6.74, -10.12, 13.86], ["Ru", -2.69, -10.88, 7.45], ["Ru", 5.35, -7.77, -3.21], ["Ru", 5.4, -7.76, 1.04], ["Ru", 6.77, -8.57, 3.21], ["Ru", 5.42, -7.78, 5.37], ["Ru", 6.76, -8.59, 7.48], ["Ru", 5.42, -7.8, 9.63], ["Ru", 6.75, -8.57, 11.74], ["Ru", 5.44, -7.81, 13.86], ["Ru", -4.05, -8.57, 7.47], ["Ru", 4.05, -5.45, -3.2], ["Ru", 5.38, -6.21, -1.07], ["Ru", 4.03, -5.44, 1.03], ["Ru", 4.03, -5.43, 5.32], ["Ru", 4.05, -5.46, 9.62], ["Ru", 5.42, -6.24, 11.72], ["Ru", 10.81, -15.58, 7.49], ["Ru", -2.68, -12.46, 5.31], ["Ru", 4.07, -3.89, -1.07], ["Ru", 2.71, -3.11, 1.07], ["Ru", 4.01, -3.87, 3.18], ["Ru", 2.69, -3.12, 5.31], ["Ru", 4.01, -3.89, 7.4], ["Ru", 9.43, -13.26, 3.23], ["Ru", 1.35, -0.8, 1.02], ["Ru", 2.7, -1.58, 3.18], ["Ru", 6.74, -10.16, -3.22], ["Ru", 8.08, -10.92, -1.1], ["Ru", -0.01, -17.13, 1.04], ["Ru", 10.79, -12.47, 5.34], ["Ru", 1.37, -13.27, -1.09], ["Ru", 9.41, -10.07, 1.07], ["Ru", 9.41, -10.1, 5.34], ["Ru", 9.44, -10.1, 9.64], ["Ru", 0.0, -10.89, 3.22], ["Ru", 9.44, -8.54, -1.03], ["Ru", 8.1, -7.78, 1.1], ["Ru", 9.41, -8.53, 3.22], ["Ru", 8.1, -7.79, 5.35], ["Ru", 9.43, -8.54, 7.48], ["Ru", 8.1, -7.79, 9.61], ["Ru", -1.34, -8.56, 3.2], ["Ru", 1.33, -14.77, 5.33], ["Ru", 8.1, -6.21, -1.01], ["Ru", 6.74, -5.45, 1.01], ["Ru", 8.13, -6.24, 3.21], ["Ru", 6.77, -5.47, 5.36], ["Ru", 8.12, -6.23, 7.48], ["Ru", 6.78, -5.47, 9.63], ["Ru", 8.1, -6.23, 11.73], ["Ru", 12.18, -14.82, 5.34], ["Ru", 2.7, -15.57, -1.08], ["Ru", 5.38, -3.11, 1.03], ["Ru", 5.37, -3.12, 5.32], ["Ru", 6.79, -3.9, 7.43], ["Ru", 12.18, -13.27, 3.24], ["Ru", -1.35, -10.13, 9.58], ["Ru", 5.37, -1.55, 3.16], ["Ru", 9.42, -10.14, -3.24], ["Ru", 12.17, -10.12, 5.34], ["Ru", 2.7, -10.91, -1.1], ["Ru", 10.78, -7.78, 1.12], ["Ru", 12.17, -8.54, 3.21], ["Ru", 10.79, -7.79, 5.34], ["Ru", 1.37, -8.54, -1.07], ["Ru", 9.45, -5.44, 1.09], ["Ru", 10.78, -6.23, 3.21], ["Ru", 9.45, -5.44, 5.34], ["Ru", 10.78, -6.25, 7.47], ["Ru", 9.45, -5.45, 9.61], ["Ru", 0.01, -6.23, 3.2], ["Ru", 2.71, -12.45, 9.57], ["Ru", 9.47, -3.89, 3.2], ["Ru", 8.13, -3.12, 5.36], ["Ru", 9.43, -3.89, 7.47], ["Ru", 8.11, -3.13, 9.61], ["Ru", -1.35, -3.89, 3.2], ["Ru", 8.14, -1.59, 7.49], ["Ru", 12.18, -10.11, 1.1], ["Ru", 13.51, -10.91, 3.2], ["Ru", 5.39, -17.13, 5.3], ["Ru", 13.51, -7.77, 1.1], ["Ru", 4.02, -8.56, -5.33], ["Ru", 6.75, -14.79, 9.62], ["Ru", 13.49, -6.24, 3.21], ["Ru", 12.14, -5.47, 5.31], ["Ru", 2.7, -6.25, -1.07], ["Ru", 10.79, -3.1, 5.31], ["Ru", 4.09, -10.14, 13.87], ["Ru", 10.78, -1.55, 7.47], ["Ru", 14.85, -10.12, 1.07], ["Ru", 5.37, -10.92, -5.34], ["Pt", 0.0, -12.47, 1.09], ["Pt", 4.06, -14.8, 5.33], ["Pt", 5.42, -12.47, 5.35], ["Pt", 4.05, -10.14, 1.03], ["Pt", 4.04, -10.13, 5.35], ["Pt", 4.03, -8.56, 3.2], ["Pt", 2.7, -7.78, 9.58], ["Pt", 8.1, -17.12, 5.3], ["Pt", 6.73, -8.57, -1.06], ["Pt", 5.4, -6.22, 3.2], ["Pt", 5.4, -6.22, 7.48], ["Pt", 9.46, -14.79, 5.35], ["Pt", 8.07, -12.45, 1.07], ["Pt", 6.73, -8.57, -5.37], ["Pt", 10.79, -10.88, 3.23], ["Pt", 10.79, -10.89, 7.45], ["Pt", 8.1, -7.79, -3.22], ["Pt", 6.76, -3.87, 3.19], ["Pt", 10.82, -12.5, 1.08], ["Pt", 10.77, -10.91, -1.06], ["Pt", 6.75, -0.8, 5.28], ["Pt", 12.14, -8.54, -1.01], ["Pt", 1.35, -3.89, -1.07]]}, "run_times": ["relaxations with the learned potential PET-MAD, and not DFT, 4 runs (192 atoms): 36 to 45 s each on 4 vCPUs (AMD EPYC).", "PBEsol relaxation, in VASP, 4 runs (192 atoms): 1,174 to 2,596 s each on 32 vCPUs (AMD EPYC).", "r²SCAN single point with optical matrix elements, in VASP, 6 runs (192 atoms): 1,785 to 5,497 s each on 32 vCPUs (AMD EPYC, Intel Xeon).", "PBEsol single point with optical matrix elements, in VASP, 6 runs (192 atoms): 1,512 to 6,300 s each on 32 vCPUs (AMD EPYC, Intel Xeon).", "LDA single point with optical matrix elements, in VASP, 6 runs (192 atoms): 1,938 to 3,692 s each on 32 vCPUs (AMD EPYC, Intel Xeon)."]}